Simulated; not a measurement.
{"formula": "YNiSi3", "space_group": "Cmmm", "property": "sound speeds, the Debye temperature, and rough estimates of the thermal conductivity", "method": {"name": "Christoffel's equation for sound, starting from the crystal as relaxed in vdW-DF-cx", "program": "VASP 6.6.1", "run_in": "vdW-DF-cx", "by_quantity": ["Debye temperature, longitudinal speed of sound, transverse speed of sound: vdW-DF-cx, from the elastic constants"], "in_general": "The elastic constants, from strained cells in the ground state's own method, give the speeds and the Debye temperature. Cahill's model gives the conductivity of a glass, and Slack's formula a rough one for the crystal, with no scattering calculated and the anharmonicity guessed from Poisson's ratio. In our test on 51 measured crystals, with r²SCAN's elastic constants, Slack's was typically off by a factor of 2.6, either way. The ground state's own program gives the stresses. Our own scripts fit the elastic constants to them, and apply the published formulas."}, "caution": "Some of these results are doubtful; see the notes after them.", "values": {"longitudinal_sound_speed_of_a_polycrystal_in_km/s": 7.23, "shear_sound_speed_of_a_polycrystal_in_km/s": 4.35, "Debye_mean_of_the_sound_speeds_in_km/s": 4.81, "highest_sound_speed_in_any_direction_in_km/s": 8.08, "lowest_sound_speed_in_any_direction_in_km/s": 4.16, "acoustic_impedance_of_a_polycrystal_in_MRayl": 34.6, "Debye_temperature_from_the_elastic_constants_in_K": 567, "least_lattice_thermal_conductivity_at_300_K_by_Cahill's_model_in_W/(m_K)": 1.14, "lattice_thermal_conductivity_at_300_K_by_Slack's_formula_in_W/(m_K)": null}, "structure": {"cell": {"a": 3.916, "b": 20.927, "c": 3.927}, "sites": [["Y", "4i", 0, 0.1691, 0], ["Ni", "4j", 0, 0.3897, 0.5], ["Si", "4i", 0, 0.4438, 0], ["Si", "4j", 0, 0.0563, 0.5], ["Si", "4j", 0, 0.2822, 0.5]], "relaxed_in": "vdW-DF-cx", "starting_structure": "a calculated one from the Materials Project"}, "notes_on_the_results": {"notes": ["Sound, from the elastic constants by VASP's vdW-DF-cx: in a polycrystal 7.23 km/s lengthwise and 4.35 in shear, from a bulk modulus of 129 GPa, a shear modulus of 90.7 GPa and a density of 4.79 g/cm³. Its acoustic impedance is 34.6 MRayl.", "The three waves' speeds in km/s are 7.17, 4.45 and 4.16 along a; 8.08, 4.45 and 4.25 along b; 6.75, 4.25 and 4.16 along c. Over all directions they range from 4.16 to 8.08.", "Debye temperature: 567 K, from a mean speed of 4.81 km/s, which is over the single crystal's directions and weights the slowest waves most.", "Cahill's model gives 1.14 W/(m K) at 300 K for the conductivity that its lattice would have as a glass, which is roughly the least that it could have.", "In vdW-DF-cx it is a metal, whose electrons carry and scatter heat, so Slack's estimate is left out.", "A strain moves atoms by up to 0.07 Å, so a constant may depend on the strain's size."]}, "run_times": {"this_calculation": ["The learned potential PET-OMat, finite-difference Hessian to precondition DFT's relaxation, 7 runs (10 atoms): 9 to 10 s each on 4 vCPUs, summing to 68 s.", "VASP, vdW-DF-cx relaxation in a fixed cell for the elastic constants, 7 runs (10 atoms, 15×15×15 k-mesh): from 65 min (5 steps) to 5.5 h (10 steps) on 16 vCPUs (AMD EPYC), summing to 22 h.", "VASP, vdW-DF-cx single point for the elastic constants (10 atoms, 15×15×15 k-mesh): 14 min on 16 vCPUs (AMD EPYC).", "Together these used 358 vCPU-hours."]}}